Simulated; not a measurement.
{"formula": "K4ReO5", "space_group": "I4", "property": "Bader charges", "method": {"name": "r²SCAN, with Bader's analysis of the density", "program": "our DFT code", "known_error": "In our tests on over 100 crystals, our DFT code's and VASP's mean charges of an element differed by 0.01 e in the median, and by about 0.3 e at most, in perchlorates, where our DFT code's match a calculation with all the electrons."}, "notes": ["Sites are numbered by element in the order of the structure's list, and are given only where an element's atoms differ by 0.05 e or more.", "A Bader charge is not an oxidation state: in a salt it's usually smaller, and in an alloy it also counts how the atoms share the space.", "Our own script averages the atoms' charges, and gives any maximum of the density on a bond between two like atoms of a non-metal or metalloid to those atoms.", "The values leave out spin–orbit coupling.", "The remaining notes are on the crystal's structure and ground state.", "The magnetic orders were compared without spin–orbit coupling, which is strong on Re, and can change which is lowest.", "r²SCAN can choose the wrong magnetic order, or give one to a crystal that really has none."], "caution": "The crystal's structure or ground state is in some doubt; see the notes after the results.", "values": {"mean_charges_e": {"K": 0.83, "Re": 2.66, "O": -1.2}, "charges_of_unlike_sites_e": {"O1": -1.1, "O2": -1.22}, "mean_basin_volumes_Å3": {"K": 19.9, "Re": 11.7, "O": 17.0}}, "structure": {"cell": {"a": 7.892, "c": 5.659}, "sites": [["K", "8c", 0.0945, 0.3018, 0], ["Re", "2a", 0, 0, 0.4541], ["O", "2a", 0, 0, 0.1428], ["O", "8c", 0.0742, 0.2208, 0.5418]], "relaxed_in": "r²SCAN", "starting_structure": "a calculated one from the Alexandria database"}, "ground_state": {"method": "r²SCAN", "program": "our DFT code", "energy_above_hull_meV_per_atom": 50, "magnetic_order": "ferromagnetic"}, "notes_on_the_results": {"notes": ["The remaining notes are on the crystal's structure and ground state.", "Without a U, the gap in r²SCAN of a compound with moments on an open d shell can be several times too narrow."]}, "run_times": {"this_property": ["Our DFT code, r²SCAN single point with Bader charges (10 atoms, 256 k-points, spin-polarised): 82 s on 4 vCPUs (Intel Xeon)."]}}